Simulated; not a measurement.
{"material": "amorphous SiO₂/largely crystalline HfO₂ with an oxide layer of 50% Mg and 50% W, at 3.6×10¹⁴ cations/cm²", "family": "thinner and thicker dipole layers between amorphous silica and largely crystalline hafnia", "design": {"dopant": "Mg", "codopant": "W", "share": 50, "cations": 4}, "added_cations_1e14_per_cm2": {"Mg": 1.81, "W": 1.81}, "method": "Learned potentials made this structure. NEP89 quenched the two films, and PET-MAD relaxed them, and then, with every mass set to 25 u, melted the middle of the stack at 5000 K, held it at 3200 K for 4.5 ps, cooled it to 1400 K in 9 ps and then to 100 K, and relaxed it. r²SCAN at 500 eV (PAW, Γ point, dipole correction) then relaxed it for up to 12 steps, towards 0.12 eV/Å. Atoms tagged 0 stayed where the potentials put them, and those tagged 2 moved as one body. The undoped stacks' and crystalline oxides' values were calculated beforehand in the DFT code, with the same PAW files. A threshold shift is the vacuum step of a blank, which is the same stack with a layer of HfO₂, less this stack's. The blank's layer has as many cations as this one. What HSE06 adds to the blank is taken from a blank with eight. No cell was tested for whether bonds still join the silica to the hafnia.", "check_against_measurements": "At this dose the method failed its check. With La, Al and Y, mean shifts from the blank were 0.165 V off, where predicting no shift gives 0.166, though the three came out in the measured order. From the stack with no layer, which wasn't the check's zero, they were 0.05 V off. The measured values were interpolated or scaled from other doses, and the other elements and quantities are unchecked at this one. Measured with Mg alone, in other stacks: −0.2 V (Ritzenthaler et al., ICICDT 2015) and −0.5 V (Sato et al., VLSI Symposium 2008), both at unknown doses. No measured shift was compared for W.", "limits": "There is no silicon channel, gate metal or fixed charge, and the layer was put at the interface by hand. The potentials have no explicit long-range electrostatics. PET-MAD's energies favour large dipoles more than r²SCAN's do, so it probably exaggerates differences between layers. The slab's free faces can set its gap. The melt's height is fixed by an assumed volume for each oxide, which the added thickness mostly repeats.", "note": "This is one small glass. Its step scatters from glass to glass by 0.6 to 1.2 V, depending on the layer, so only the mean of many is a prediction. A state's shares are as the DFT code divides it among the atoms, and another division would give other shares.", "zero_of_the_shifts": "The blank only adds HfO₂ to HfO₂, which should shift nothing, yet its vacuum step lies 0.21 ± 0.05 V from that of the stack with no layer, for an unknown cause. So the zero of these shifts is unsure by about that much, and those from the blank were mostly more negative than the measured ones.", "threshold_shift_of_all_cells_V": {"mean": -0.209, "standard_error": 0.069, "cells": 128, "mean_from_the_stack_with_no_layer": 0.004}, "r2SCAN": {"vacuum_step_hafnia_less_silica_eV": -0.882, "slab_gap_eV": 3.193, "highest_filled_state_shares": {"O": 0.94, "Si": 0.03, "Hf": 0.01, "W": 0.0, "Mg": 0.02}, "lowest_empty_state_shares": {"O": 0.42, "Si": 0.01, "Hf": 0.02, "W": 0.55, "Mg": 0.0}, "threshold_shift_V": -0.54, "largest_force_left_eV_per_angstrom": 0.105, "dopants": {"Mg": {"effective_coordination_number": 3.19, "oxygen_bond_angstrom": 1.952, "share_of_its_oxygens_on_Si": 0.71, "share_of_its_oxygens_on_Hf": 0.29}, "W": {"effective_coordination_number": 4.43, "oxygen_bond_angstrom": 1.823, "share_of_its_oxygens_on_Si": 0.44, "share_of_its_oxygens_on_Hf": 0.33}}, "Si_O_Si_bridges": 40, "oxygens_on_one_Si": 16, "O_O_bonds": 0}, "HSE06_on_that_structure": {"vacuum_step_hafnia_less_silica_eV": -0.98, "slab_gap_eV": 4.303}, "structure_from_the_learned_potentials": {"cell_angstrom": [10.5, 10.5, 28.0], "elements": "O Si Si Si O O O Si O O O O O O O Si O O Si Si O O Si O O Si O O Si O Si O Si O Si O O O Si O O O O O Si Si O O O Si O O O O Si O O Si O O O O O Si O Si O Si Si Si O O O O Hf O O O Hf Hf O Hf O Hf Hf O O Hf O O O O Hf O O O O Hf Hf O O O Hf O O Hf O O O O Hf O Hf Hf O O Hf Hf Hf O O O O O O O O O Hf O O Hf Hf Hf Hf O O O O Hf O O O O O W O O O O Mg O Mg W O O", "tags": "000101011001010100111011011100010111100000010000100101010111101011000101121212111112222212121112122222221121222112121211212212111121221211222111111111111111", "positions_angstrom": [[7.743, 0.365, 5.551], [9.655, 6.299, 8.17], [7.18, 1.645, 6.426], [9.078, 7.016, 11.217], [1.966, 5.513, 5.753], [2.81, 4.023, 9.692], [10.245, 7.582, 7.385], [2.526, 9.8, 10.288], [1.223, 0.082, 10.874], [6.762, 8.245, 5.356], [7.498, 1.3, 8.004], [9.434, 0.32, 9.958], [8.402, 5.485, 7.519], [5.277, 1.254, 12.848], [0.429, 5.288, 8.091], [3.256, 8.308, 12.586], [3.124, 0.401, 6.777], [3.268, 7.054, 7.515], [9.989, 9.875, 15.984], [3.401, 5.303, 10.639], [6.491, 5.921, 13.394], [9.973, 4.476, 5.799], [4.943, 5.78, 12.976], [10.316, 6.986, 12.248], [5.882, 6.712, 7.344], [3.896, 5.154, 15.671], [3.186, 6.592, 15.733], [7.04, 10.186, 10.148], [1.796, 0.036, 7.647], [5.55, 1.588, 6.226], [4.544, 6.226, 8.102], [2.762, 8.392, 11.045], [3.195, 3.532, 8.194], [9.544, 6.616, 9.716], [9.222, 0.738, 13.862], [2.36, 1.046, 15.46], [8.56, 8.524, 11.253], [1.057, 1.199, 8.542], [6.973, 10.341, 8.553], [4.412, 6.795, 5.217], [4.245, 4.676, 7.719], [9.366, 8.758, 5.365], [4.045, 2.17, 8.302], [8.168, 5.758, 11.618], [7.913, 9.271, 5.945], [8.308, 4.665, 6.122], [7.144, 5.593, 5.318], [2.264, 9.379, 8.693], [5.988, 2.165, 16.945], [2.872, 6.86, 5.937], [5.365, 10.351, 8.195], [4.32, 6.298, 9.695], [7.734, 9.245, 7.594], [3.744, 0.296, 10.765], [6.051, 6.814, 5.732], [0.169, 2.661, 10.518], [7.751, 3.126, 6.096], [8.425, 10.124, 11.004], [0.414, 6.924, 15.165], [9.961, 9.852, 14.384], [4.546, 4.864, 11.7], [1.903, 3.441, 7.182], [9.553, 5.076, 13.761], [0.908, 4.65, 6.659], [2.728, 1.842, 12.761], [3.881, 0.721, 12.38], [0.64, 10.018, 6.676], [0.274, 8.526, 6.185], [4.538, 0.976, 7.344], [0.333, 1.172, 10.024], [1.712, 7.989, 5.547], [8.496, 0.391, 12.432], [8.296, 5.362, 17.515], [2.132, 5.733, 20.962], [10.093, 1.976, 18.552], [10.105, 2.238, 20.755], [1.43, 2.319, 17.669], [2.132, 9.233, 20.965], [4.92, 2.243, 18.665], [1.97, 4.206, 17.87], [7.262, 3.887, 14.854], [9.754, 5.946, 18.684], [3.646, 0.761, 18.346], [3.598, 9.232, 22.362], [6.262, 0.489, 21.26], [7.378, 2.24, 20.963], [4.85, 5.738, 20.778], [6.262, 7.487, 21.26], [5.212, 5.098, 16.694], [4.893, 0.486, 22.735], [3.63, 3.799, 18.9], [7.708, 3.989, 22.779], [9.751, 9.133, 18.706], [6.19, 4.032, 19.009], [2.865, 3.927, 16.029], [7.375, 9.238, 20.965], [2.999, 6.125, 18.279], [3.598, 2.232, 22.362], [8.855, 2.237, 22.343], [10.147, 7.487, 22.71], [7.707, 0.49, 22.778], [10.103, 5.736, 20.755], [3.597, 5.732, 22.36], [4.85, 9.238, 20.779], [0.749, 7.572, 19.007], [2.003, 0.335, 17.249], [2.45, 7.482, 22.778], [7.683, 3.172, 12.423], [2.45, 3.982, 22.778], [4.893, 7.484, 22.735], [1.018, 0.482, 21.243], [8.661, 7.583, 19.015], [1.885, 7.337, 17.053], [1.018, 3.982, 21.24], [3.099, 8.947, 17.566], [2.45, 0.482, 22.783], [7.141, 3.96, 16.896], [8.855, 5.736, 22.343], [1.725, 2.454, 14.268], [5.993, 9.76, 16.957], [10.148, 3.984, 22.711], [8.675, 9.351, 16.751], [10.145, 0.487, 22.711], [4.893, 3.986, 22.736], [5.6, 7.511, 19.011], [4.851, 2.239, 20.779], [6.096, 0.563, 19.147], [10.345, 0.823, 16.619], [4.87, 9.398, 18.477], [0.681, 9.056, 16.773], [2.133, 2.231, 20.964], [4.863, 5.673, 18.697], [1.017, 7.483, 21.24], [8.854, 9.236, 22.343], [7.431, 0.592, 17.15], [7.377, 5.738, 20.963], [0.673, 5.663, 17.247], [0.322, 4.0, 19.15], [7.708, 7.487, 22.777], [6.262, 3.988, 21.261], [10.103, 9.237, 20.755], [4.347, 4.879, 14.165], [0.796, 0.278, 19.087], [10.367, 1.884, 13.809], [1.527, 4.597, 13.851], [0.817, 6.233, 13.628], [8.496, 2.594, 17.479], [8.699, 0.403, 18.8], [1.968, 5.654, 11.256], [7.984, 1.028, 14.921], [6.667, 2.0, 13.788], [4.518, 7.311, 12.737], [0.869, 4.366, 10.222], [7.902, 4.7, 13.232], [2.115, 7.506, 13.405], [3.507, 9.784, 13.148]]}, "structure_after_r2SCAN": {"cell_angstrom": [10.5, 10.5, 28.0], "elements": "O Si Si Si O O O Si O O O O O O O Si O O Si Si O O Si O O Si O O Si O Si O Si O Si O O O Si O O O O O Si Si O O O Si O O O O Si O O Si O O O O O Si O Si O Si Si Si O O O O Hf O O O Hf Hf O Hf O Hf Hf O O Hf O O O O Hf O O O O Hf Hf O O O Hf O O Hf O O O O Hf O Hf Hf O O Hf Hf Hf O O O O O O O O O Hf O O Hf Hf Hf Hf O O O O Hf O O O O O W O O O O Mg O Mg W O O", "tags": "000101011001010100111011011100010111100000010000100101010111101011000101121212111112222212121112122222221121222112121211212212111121221211222111111111111111", "positions_angstrom": [[7.743, 0.365, 5.551], [9.655, 6.299, 8.17], [7.18, 1.645, 6.426], [9.031, 6.96, 11.239], [1.966, 5.513, 5.753], [2.847, 4.009, 9.704], [10.245, 7.582, 7.385], [2.491, 9.716, 10.298], [1.19, 0.012, 10.863], [6.762, 8.245, 5.356], [7.498, 1.3, 8.004], [9.416, 0.364, 9.979], [8.402, 5.485, 7.519], [5.286, 1.108, 12.765], [0.429, 5.288, 8.091], [3.144, 8.146, 12.598], [3.124, 0.401, 6.777], [3.268, 7.054, 7.515], [9.639, 9.481, 15.98], [3.538, 5.236, 10.657], [6.318, 5.774, 13.636], [9.973, 4.476, 5.799], [4.833, 5.572, 13.045], [10.358, 6.627, 12.107], [5.882, 6.712, 7.344], [3.598, 4.746, 15.607], [2.8, 6.132, 15.685], [7.074, 10.078, 10.132], [1.796, 0.036, 7.647], [5.55, 1.588, 6.226], [4.544, 6.226, 8.102], [2.663, 8.297, 11.054], [3.195, 3.532, 8.194], [9.387, 6.584, 9.703], [9.091, 0.508, 13.932], [2.098, 0.634, 15.485], [8.739, 8.528, 11.333], [1.057, 1.199, 8.542], [6.973, 10.341, 8.553], [4.412, 6.795, 5.217], [4.245, 4.676, 7.719], [9.366, 8.758, 5.365], [4.045, 2.17, 8.302], [7.957, 5.894, 11.766], [7.913, 9.271, 5.945], [8.308, 4.665, 6.122], [7.144, 5.593, 5.318], [2.264, 9.379, 8.693], [5.621, 1.743, 16.944], [2.872, 6.86, 5.937], [5.365, 10.351, 8.195], [4.379, 6.277, 9.702], [7.734, 9.245, 7.594], [3.717, 0.182, 10.77], [6.051, 6.814, 5.732], [0.249, 2.623, 10.594], [7.751, 3.126, 6.096], [8.447, 10.093, 11.009], [0.219, 6.709, 15.168], [9.716, 9.542, 14.379], [4.706, 4.726, 11.662], [1.903, 3.441, 7.182], [9.419, 4.98, 13.792], [0.908, 4.65, 6.659], [2.71, 1.612, 12.86], [3.881, 0.549, 12.388], [0.64, 10.018, 6.676], [0.274, 8.526, 6.185], [4.538, 0.976, 7.344], [0.352, 1.152, 10.038], [1.712, 7.989, 5.547], [8.4, 0.366, 12.44], [7.895, 4.871, 17.587], [1.734, 5.271, 20.954], [9.742, 1.534, 18.537], [9.707, 1.776, 20.747], [1.099, 1.887, 17.657], [1.735, 8.772, 20.956], [4.543, 1.8, 18.665], [1.6, 3.775, 17.812], [7.162, 3.619, 14.818], [9.39, 5.49, 18.67], [3.282, 0.292, 18.379], [3.2, 8.77, 22.354], [5.865, 0.027, 21.252], [6.98, 1.778, 20.954], [4.452, 5.276, 20.77], [5.865, 7.025, 21.252], [4.872, 4.656, 16.666], [4.495, 0.024, 22.726], [3.242, 3.346, 18.858], [7.31, 3.527, 22.771], [9.397, 8.694, 18.692], [5.791, 3.567, 19.027], [2.572, 3.486, 15.932], [6.977, 8.777, 20.957], [2.635, 5.662, 18.215], [3.2, 1.77, 22.354], [8.457, 1.776, 22.335], [9.749, 7.026, 22.701], [7.309, 0.028, 22.77], [9.706, 5.275, 20.747], [3.199, 5.27, 22.352], [4.452, 8.776, 20.771], [0.394, 7.11, 18.989], [1.66, -0.103, 17.247], [2.052, 7.02, 22.77], [7.608, 3.203, 12.308], [2.052, 3.521, 22.77], [4.496, 7.022, 22.727], [0.62, 0.021, 21.235], [8.31, 7.139, 18.958], [1.502, 6.912, 17.031], [0.62, 3.52, 21.232], [2.743, 8.496, 17.523], [2.052, 0.02, 22.775], [6.808, 3.5, 16.823], [8.457, 5.274, 22.334], [1.641, 2.146, 14.35], [5.62, 9.295, 16.958], [9.75, 3.522, 22.703], [8.3, 8.971, 16.697], [9.748, 0.025, 22.702], [4.496, 3.524, 22.728], [5.207, 7.047, 19.01], [4.453, 1.777, 20.771], [5.74, 0.116, 19.125], [10.019, 0.41, 16.645], [4.492, 8.939, 18.466], [0.295, 8.649, 16.821], [1.735, 1.769, 20.956], [4.489, 5.205, 18.686], [0.62, 7.022, 21.232], [8.456, 8.775, 22.334], [7.036, 0.152, 17.202], [6.979, 5.276, 20.955], [0.279, 5.216, 17.191], [-0.014, 3.561, 19.129], [7.31, 7.025, 22.769], [5.865, 3.526, 21.253], [9.705, 8.775, 20.747], [4.127, 4.579, 14.104], [0.436, -0.159, 19.09], [10.264, 1.621, 13.928], [1.369, 4.395, 13.756], [0.76, 6.065, 13.639], [8.126, 2.137, 17.499], [8.338, -0.049, 18.808], [2.164, 5.594, 11.382], [7.807, 0.785, 14.91], [6.734, 1.844, 13.599], [4.339, 7.073, 12.767], [0.987, 4.321, 10.461], [7.769, 4.646, 13.268], [1.953, 7.473, 13.465], [3.555, 9.599, 13.134]]}, "run_times": ["melt and quench of 2 cells with the learned potential PET-MAD, 64 runs (156 atoms): 2,168 to 6,032 s each on 4 vCPUs (AMD EPYC, Intel Xeon).", "r²SCAN relaxation, 128 runs (156 atoms): 76 to 901 s each on 16 vCPUs (AMD EPYC, Intel Xeon).", "HSE06 single point, 4 runs (156 atoms): 387 to 695 s each on 16 vCPUs (AMD EPYC)."]}